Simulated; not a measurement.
{"material": "amorphous SiO₂/largely crystalline HfO₂ with an oxide layer of 75% Sr and 25% Ca", "family": "dipole layers between amorphous silica and largely crystalline hafnia", "design": {"dopant": "Sr", "codopant": "Ca", "share": 25}, "added_cations_1e14_per_cm2": {"Ca": 1.81, "Sr": 5.44}, "method": "Learned potentials made this structure. NEP89 quenched the two films, and PET-MAD relaxed them, and then, with every mass set to 25 u, melted the middle of the stack at 5000 K, held it at 3200 K for 4.5 ps, cooled it to 1400 K in 9 ps and then to 100 K, and relaxed it. r²SCAN at 500 eV (PAW, Γ point, dipole correction) then relaxed it for up to 12 steps, towards 0.12 eV/Å. Atoms tagged 0 stayed where the potentials put them, and those tagged 2 moved as one body. The undoped stacks' and crystalline oxides' values were calculated beforehand in the DFT code, with the same PAW files. A threshold shift is the vacuum step of a blank, which is the same stack with a layer of HfO₂, less this stack's.", "check_against_measurements": "This method missed its check: for six elements, differences between mean shifts were 0.32 V off, where 0.25 was allowed and predicting no change gives 0.44. That supports a large change's direction, and not its size. The other quantities are unchecked. No measured shift was compared for Ca. Measured with Sr alone, in other stacks: the most negative of five caps of unknown dose (Kirsch et al., Applied Physics Letters, 2008), whose shifts were 0.25 to 0.6 V in size (Sivasubramani et al., VLSI Symposium 2007).", "limits": "There is no silicon channel, gate metal or fixed charge, and the layer was put at the interface by hand. The potentials have no explicit long-range electrostatics. PET-MAD's energies favour large dipoles more than r²SCAN's do, so it probably exaggerates differences between layers. The slab's free faces can set its gap. The melt's height is fixed by an assumed volume for each oxide, which the added thickness mostly repeats.", "note": "This is one small glass. Its step scatters from glass to glass by 0.6 to 1.2 V, depending on the layer, so only the mean of many is a prediction. A state's shares are as the DFT code divides it among the atoms, and another division would give other shares.", "zero_of_the_shifts": "The blank only adds HfO₂ to HfO₂, which should shift nothing, yet its vacuum step lies 0.26 ± 0.05 V from that of the stack with no layer, for an unknown cause. So the zero of these shifts is unsure by about that much, and those from the blank were mostly more negative than the measured ones.", "threshold_shift_of_all_cells_V": {"mean": -1.085, "standard_error": 0.088, "cells": 127, "mean_from_the_stack_with_no_layer": -0.816}, "r2SCAN": {"vacuum_step_hafnia_less_silica_eV": -1.509, "slab_gap_eV": 3.966, "highest_filled_state_shares": {"O": 0.94, "Si": 0.04, "Hf": 0.0, "Sr": 0.0, "Ca": 0.02}, "lowest_empty_state_shares": {"O": 0.41, "Si": 0.0, "Hf": 0.59, "Sr": 0.0, "Ca": 0.0}, "threshold_shift_V": 0.086, "largest_force_left_eV_per_angstrom": 0.052, "dopants": {"Ca": {"effective_coordination_number": 4.61, "oxygen_bond_angstrom": 2.34, "share_of_its_oxygens_on_Si": 1.0, "share_of_its_oxygens_on_Hf": 0.0}, "Sr": {"effective_coordination_number": 5.14, "oxygen_bond_angstrom": 2.537, "share_of_its_oxygens_on_Si": 0.58, "share_of_its_oxygens_on_Hf": 0.46}}, "Si_O_Si_bridges": 41, "oxygens_on_one_Si": 14, "O_O_bonds": 0}, "structure_from_the_learned_potentials": {"cell_angstrom": [10.5, 10.5, 29.0], "elements": "O O Si O O O O O O Si Si O Si Si Si O O O Si O O O Si O O O Si Si O O Si O O O Si O Si O O Si O O O O O Si O Si O Si Si O O Si Si Si O O O O O Si O O O O Si Si O O O O Hf Hf O Hf O O Hf O Hf O O Hf Hf O Hf O Hf O O O O O O Hf O O O O O Hf O Hf O O Hf Hf O O Hf O O O O O O O O O Hf O O O O Hf O O Hf Hf Hf O O Hf O Hf Hf O O O O O Hf O O Sr Ca Ca O Sr Sr O O O Sr Sr O O O Sr", "tags": "1000010001111101010001000001111010010001110111011001110010010001001010101112121211112221212222111111221111212121222121221211221211112222222211221111111111111111", "positions_angstrom": [[5.163, 4.048, 10.167], [2.27, 1.735, 8.398], [4.449, 5.534, 6.2], [8.019, 7.15, 5.208], [8.524, 3.012, 6.432], [0.576, 4.5, 10.507], [5.318, 6.712, 5.46], [0.569, 9.319, 8.648], [6.514, 10.289, 7.698], [2.019, 1.361, 9.962], [10.309, 7.705, 12.025], [6.034, 8.818, 9.882], [9.482, 5.494, 14.046], [0.789, 0.058, 12.508], [6.81, 8.898, 8.516], [0.249, 5.804, 14.947], [5.598, 1.404, 5.835], [8.367, 9.093, 9.168], [6.651, 0.181, 6.1], [6.735, 7.722, 7.406], [9.37, 0.597, 7.852], [4.356, 9.64, 15.214], [8.494, 4.187, 7.545], [1.124, 5.967, 8.323], [9.398, 8.479, 6.899], [2.342, 7.92, 7.177], [1.857, 1.486, 6.81], [10.135, 3.251, 10.015], [3.036, 2.437, 10.736], [9.297, 6.789, 12.95], [9.327, 2.612, 12.633], [7.057, 4.287, 8.245], [3.083, 2.96, 14.627], [2.818, 5.676, 6.106], [5.484, 4.293, 8.59], [5.444, 1.332, 10.778], [4.62, 2.615, 6.333], [8.17, 0.663, 5.663], [8.886, 5.684, 7.129], [2.684, 6.832, 12.14], [10.096, 9.37, 12.063], [2.979, 5.633, 13.151], [1.88, 10.378, 6.578], [3.79, 7.949, 12.135], [0.492, 1.913, 10.075], [0.969, 5.993, 9.919], [4.791, 5.529, 7.796], [4.668, 3.025, 14.207], [6.955, 10.104, 15.469], [1.972, 9.331, 7.812], [1.638, 6.504, 6.857], [8.944, 2.978, 11.08], [0.172, 1.617, 12.656], [4.69, 2.693, 10.998], [9.27, 1.555, 6.528], [6.573, 7.714, 5.786], [10.367, 7.06, 10.52], [0.367, 1.914, 6.251], [4.869, 4.063, 5.601], [8.152, 1.819, 13.307], [4.868, 2.918, 7.934], [9.285, 6.987, 6.246], [3.149, 9.836, 8.804], [4.625, 3.204, 12.565], [9.59, 3.572, 8.573], [6.321, 9.27, 5.313], [5.603, 10.404, 14.527], [9.541, 9.507, 8.155], [1.875, 0.194, 11.219], [3.066, 2.214, 6.013], [2.38, 6.3, 10.617], [0.346, 6.641, 5.855], [5.143, 4.676, 19.716], [8.498, 4.159, 19.657], [6.729, 0.283, 20.074], [3.171, 0.707, 22.255], [7.944, 8.051, 18.858], [8.421, 9.798, 21.776], [4.781, 10.044, 19.494], [6.67, 7.393, 23.789], [8.64, 9.738, 19.654], [0.948, 6.027, 17.982], [5.587, 8.819, 18.061], [6.794, 1.696, 18.293], [10.17, 5.954, 22.266], [3.167, 4.58, 23.74], [8.424, 3.29, 23.362], [6.673, 5.728, 20.183], [4.922, 8.541, 23.36], [8.297, 5.26, 17.927], [1.422, 7.07, 21.974], [4.919, 1.825, 21.969], [4.921, 7.072, 21.971], [3.169, 9.83, 23.723], [1.969, 3.363, 18.444], [9.614, 6.886, 18.269], [1.382, 0.269, 17.95], [10.264, 0.5, 20.06], [3.226, 8.549, 18.969], [9.218, 7.947, 16.554], [10.169, 7.392, 23.789], [3.171, 5.953, 22.266], [3.1, 0.436, 20.19], [0.348, 2.039, 18.411], [4.924, 0.984, 18.162], [8.741, 2.405, 18.56], [6.67, 5.957, 22.263], [7.345, 8.691, 16.896], [10.175, 2.14, 23.783], [0.268, 2.398, 16.498], [8.421, 8.544, 23.361], [6.875, 2.963, 16.739], [8.426, 4.549, 21.783], [1.425, 1.824, 21.964], [1.416, 9.796, 21.776], [5.007, 5.332, 17.816], [6.673, 9.836, 23.732], [3.259, 5.563, 20.083], [4.926, 9.797, 21.777], [10.176, 4.582, 23.74], [1.56, 9.665, 19.566], [3.171, 2.137, 23.789], [8.103, 5.246, 14.856], [9.942, 5.837, 20.112], [4.916, 4.546, 21.784], [4.92, 3.289, 23.364], [5.387, 4.315, 14.898], [6.671, 4.583, 23.734], [4.346, 7.276, 17.585], [6.753, 4.924, 16.296], [1.355, 4.855, 19.598], [6.496, 3.178, 19.635], [8.419, 7.073, 21.972], [10.173, 0.705, 22.256], [6.671, 2.143, 23.785], [1.421, 8.54, 23.361], [6.671, 0.707, 22.258], [3.173, 7.39, 23.792], [10.17, 9.834, 23.731], [8.422, 1.824, 21.97], [10.394, 8.519, 19.322], [10.405, 3.436, 19.909], [1.424, 3.289, 23.362], [1.421, 4.545, 21.781], [5.293, 1.555, 14.6], [4.888, 7.351, 14.13], [2.114, 3.675, 12.605], [4.225, 9.644, 10.759], [1.269, 7.53, 12.699], [1.043, 8.029, 15.271], [1.853, 4.518, 16.175], [9.87, 4.036, 13.275], [1.346, 10.185, 13.954], [3.182, 7.094, 16.103], [8.656, 1.569, 15.625], [7.389, 0.061, 11.388], [6.187, 7.047, 16.285], [8.065, 0.015, 17.833], [5.897, 9.816, 13.063], [2.746, 0.833, 15.898]]}, "structure_after_r2SCAN": {"cell_angstrom": [10.5, 10.5, 29.0], "elements": "O O Si O O O O O O Si Si O Si Si Si O O O Si O O O Si O O O Si Si O O Si O O O Si O Si O O Si O O O O O Si O Si O Si Si O O Si Si Si O O O O O Si O O O O Si Si O O O O Hf Hf O Hf O O Hf O Hf O O Hf Hf O Hf O Hf O O O O O O Hf O O O O O Hf O Hf O O Hf Hf O O Hf O O O O O O O O O Hf O O O O Hf O O Hf Hf Hf O O Hf O Hf Hf O O O O O Hf O O Sr Ca Ca O Sr Sr O O O Sr Sr O O O Sr", "tags": "1000010001111101010001000001111010010001110111011001110010010001001010101112121211112221212222111111221111212121222121221211221211112222222211221111111111111111", "positions_angstrom": [[5.172, 4.063, 10.157], [2.27, 1.735, 8.398], [4.449, 5.534, 6.2], [8.019, 7.15, 5.208], [8.524, 3.012, 6.432], [0.593, 4.492, 10.496], [5.318, 6.712, 5.46], [0.569, 9.319, 8.648], [6.514, 10.289, 7.698], [2.052, 1.335, 9.954], [10.387, 7.7, 11.986], [6.034, 8.787, 9.872], [9.634, 5.462, 13.963], [0.828, 0.03, 12.478], [6.81, 8.898, 8.516], [0.432, 5.744, 14.826], [5.598, 1.404, 5.835], [8.367, 9.099, 9.166], [6.651, 0.181, 6.1], [6.735, 7.722, 7.406], [9.37, 0.597, 7.852], [4.534, 9.553, 15.145], [8.494, 4.187, 7.545], [1.124, 5.967, 8.323], [9.398, 8.479, 6.899], [2.342, 7.92, 7.177], [1.857, 1.486, 6.81], [10.164, 3.242, 9.999], [3.092, 2.392, 10.726], [9.406, 6.764, 12.904], [9.36, 2.599, 12.589], [7.057, 4.287, 8.245], [3.205, 2.916, 14.498], [2.818, 5.676, 6.106], [5.484, 4.293, 8.59], [5.514, 1.323, 10.682], [4.62, 2.615, 6.333], [8.17, 0.663, 5.663], [8.886, 5.684, 7.129], [2.766, 6.807, 12.09], [10.145, 9.352, 12.039], [3.062, 5.615, 13.111], [1.88, 10.378, 6.578], [3.876, 7.917, 12.06], [0.531, 1.912, 10.077], [1.004, 5.977, 9.913], [4.791, 5.529, 7.796], [4.796, 2.972, 14.116], [7.139, 10.07, 15.311], [1.972, 9.331, 7.812], [1.638, 6.504, 6.857], [8.96, 2.943, 11.04], [0.172, 1.56, 12.639], [4.747, 2.668, 10.942], [9.27, 1.555, 6.528], [6.573, 7.714, 5.786], [10.423, 7.069, 10.48], [0.367, 1.914, 6.251], [4.869, 4.063, 5.601], [8.171, 1.846, 13.279], [4.868, 2.918, 7.934], [9.285, 6.987, 6.246], [3.149, 9.836, 8.804], [4.757, 3.18, 12.493], [9.59, 3.572, 8.573], [6.321, 9.27, 5.313], [5.748, 10.35, 14.432], [9.541, 9.507, 8.155], [1.9, 0.166, 11.195], [3.066, 2.214, 6.013], [2.433, 6.243, 10.588], [0.346, 6.641, 5.855], [5.398, 4.623, 19.532], [8.759, 4.118, 19.465], [6.996, 0.26, 19.882], [3.434, 0.678, 22.053], [8.194, 8.024, 18.684], [8.683, 9.77, 21.574], [5.04, 10.026, 19.305], [6.932, 7.364, 23.588], [8.91, 9.708, 19.456], [1.188, 6.03, 17.79], [5.849, 8.79, 17.909], [7.063, 1.658, 18.117], [10.433, 5.925, 22.064], [3.429, 4.551, 23.538], [8.687, 3.261, 23.161], [6.902, 5.704, 19.978], [5.185, 8.512, 23.158], [8.532, 5.215, 17.749], [1.685, 7.042, 21.772], [5.182, 1.796, 21.767], [5.184, 7.044, 21.77], [3.431, 9.802, 23.521], [2.25, 3.365, 18.265], [9.841, 6.853, 18.091], [1.624, 0.237, 17.771], [10.529, 0.478, 19.873], [3.472, 8.533, 18.768], [9.441, 7.914, 16.374], [10.432, 7.364, 23.587], [3.434, 5.925, 22.064], [3.353, 0.415, 19.993], [0.629, 2.027, 18.234], [5.189, 0.967, 17.988], [9.015, 2.365, 18.371], [6.932, 5.928, 22.061], [7.567, 8.65, 16.722], [10.437, 2.111, 23.581], [0.553, 2.364, 16.327], [8.684, 8.515, 23.159], [7.141, 2.894, 16.551], [8.688, 4.52, 21.581], [1.688, 1.795, 21.762], [1.679, 9.767, 21.574], [5.257, 5.279, 17.635], [6.936, 9.807, 23.53], [3.523, 5.559, 19.883], [5.189, 9.768, 21.575], [10.438, 4.554, 23.538], [1.822, 9.634, 19.38], [3.433, 2.108, 23.588], [8.248, 5.216, 14.738], [10.19, 5.822, 19.918], [5.179, 4.518, 21.582], [5.183, 3.261, 23.162], [5.514, 4.248, 14.823], [6.934, 4.554, 23.532], [4.602, 7.244, 17.417], [6.929, 4.851, 16.178], [1.616, 4.856, 19.397], [6.777, 3.15, 19.451], [8.682, 7.044, 21.77], [10.435, 0.676, 22.054], [6.933, 2.114, 23.584], [1.684, 8.511, 23.159], [6.933, 0.678, 22.056], [3.436, 7.362, 23.59], [10.433, 9.805, 23.529], [8.685, 1.795, 21.768], [10.654, 8.498, 19.107], [10.671, 3.433, 19.711], [1.686, 3.26, 23.16], [1.684, 4.516, 21.579], [5.374, 1.486, 14.508], [5.095, 7.293, 13.967], [2.17, 3.668, 12.567], [4.274, 9.666, 10.753], [1.364, 7.537, 12.623], [1.263, 7.97, 15.189], [2.173, 4.564, 16.008], [9.988, 4.004, 13.181], [1.414, 10.16, 13.911], [3.419, 7.003, 15.961], [8.96, 1.462, 15.501], [7.464, 0.097, 11.321], [6.406, 7.02, 16.128], [8.33, -0.026, 17.636], [5.988, 9.779, 12.951], [2.901, 0.798, 15.724]]}, "run_times": ["melt and quench of 2 cells with the learned potential PET-MAD, 64 runs (160 atoms): 2,532 to 5,174 s each on 4 vCPUs (AMD EPYC, Intel Xeon).", "r²SCAN relaxation, 127 runs (160 atoms): 103 to 1,049 s each on 16 vCPUs (AMD EPYC, Intel Xeon).", "HSE06 single point, 4 runs (160 atoms): 415 to 643 s each on 16 vCPUs (AMD EPYC)."]}